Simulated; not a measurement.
{"formula": "ZrPd2Au2", "space_group": "C2/m", "property": "relaxed structure and formation energy", "method": {"name": "r²SCAN", "program": "our DFT code", "known_error": "On alloys and other crystals with few anions or none in our tests, it missed measured formation enthalpies by 0.05 eV per atom and volumes by 1.5% on average. Its competing phases and elements may have used any of our builds. Put on one zero, their energies agreed within 0.13 meV per atom in nine of ten, but about one magnetic run in fifty ended in another state."}, "notes": ["A learned potential took the relaxation's first steps, and DFT finished it. No distortion of lower symmetry was looked for, except any that an order of spins or orbitals brings, so the crystal may be unstable against one.", "The values with spin–orbit coupling rest on a further run, with no atom moved. All the others leave it out. In our tests on six compounds, our DFT code and VASP differed by 0.01 eV per atom on average in the coupling's effect on the formation energy.", "The hull is built from a list of measured and predicted phases of these elements, in the same method. Most of those were relaxed by a learned potential and then loosely by DFT, which in a few left the potential's cell as it was.", "In our tests the cohesive energies of 22 transition metals missed by 0.4 eV per atom on average, and a compound carries its elements' errors in proportion.", "The states at the Fermi level are averaged over about 0.1 eV.", "A label such as Pd1 counts that element's sites, in the structure's order.", "The formation energy is relative to ω-Zr (lower in r²SCAN than its usual form), fcc Pd (ferromagnetic in r²SCAN, unlike the real metal; the moments lower that metal by about 10 meV per Pd atom) and fcc Au.", "Our list of phases has no other structure of this formula, so none was compared."], "structure": {"cell": {"a": 9.246, "b": 3.977, "c": 9.214, "beta": 90.56}, "sites": [["Zr", "4i", 0.2456, 0, 0.2442], ["Pd", "4i", 0.3492, 0, 0.9478], ["Pd", "4i", 0.4498, 0, 0.653], ["Au", "4i", 0.052, 0, 0.8523], ["Au", "4i", 0.1489, 0, 0.5486]], "relaxed_in": "r²SCAN", "before_relaxation": {"source": "a calculated one from the Open Quantum Materials Database", "space_group": "C2/m", "cell": {"a": 9.305, "b": 4.021, "c": 9.273, "beta": 90.56}, "sites": [["Zr", "4i", 0.2453, 0, 0.2438], ["Pd", "4i", 0.3491, 0, 0.9474], ["Pd", "4i", 0.4504, 0, 0.6529], ["Au", "4i", 0.0523, 0, 0.8522], ["Au", "4i", 0.1491, 0, 0.5483]]}}, "values": {"formation_energy_eV_per_atom": -0.617, "energy_above_hull_meV_per_atom": 0, "cohesive_energy_eV_per_atom": 4.76, "band_gap_eV": 0.0, "states_at_fermi_level_per_eV_per_atom": 0.43, "unenhanced_sommerfeld_coefficient_mJ_per_K2_per_mol_of_atoms": 1.02, "density_g_per_cm3": 13.68, "volume_Å3_per_atom": 16.94, "magnetic_order": "none", "formation_energy_with_spin_orbit_eV_per_atom": -0.629, "band_gap_with_spin_orbit_eV": 0.0, "states_at_fermi_level_with_spin_orbit_per_eV_per_atom": 0.45, "dimensions_of_bonding": 3, "is_polar": false, "nearest_neighbours_Å": {"Zr–Pd": 2.8, "Pd–Au": 2.85}, "neighbours": {"Zr": "6 Pd at 2.80 to 2.96 Å and 6 Au (3 at 2.88, 2 at 2.92 and 1 at 2.95 Å) [cuboctahedron]", "Pd1": "3 Zr (2 at 2.80 and 1 at 2.90 Å), 5 Au (2 at 2.85 and 3 at 2.88 Å) and 4 Pd (3 at 2.88 and 1 at 2.94 Å) [cuboctahedron]", "Pd2": "3 Zr (2 at 2.85 and 1 at 2.96 Å), 7 Au (4 at 2.86, 2 at 2.88 and 1 at 2.93 Å) and 2 Pd at 2.88 and 2.98 Å [cuboctahedron]", "Au1": "7 Pd (2 at 2.85, 2 at 2.86 and 3 at 2.88 Å), 3 Zr at 2.88 Å and 2 Au at 2.90 and 2.95 Å [cuboctahedron]", "Au2": "5 Pd (2 at 2.86, 2 at 2.88 and 1 at 2.93 Å), 4 Au (2 at 2.88, 1 at 2.89 and 1 at 2.95 Å) and 3 Zr (2 at 2.92 and 1 at 2.95 Å) [cuboctahedron]"}, "shortest_distances_of_other_pairs_Å": {"Zr–Zr": 3.98}, "lowest_mixture_of_other_formulas": [{"formula": "ZrPd3Au2", "space_group": "Cmmm", "share_of_atoms": 0.6, "formation_energy_eV_per_atom": -0.585, "structure_is_by_analogy": true}, {"formula": "ZrPdAu2", "space_group": "Pmmn", "share_of_atoms": 0.4, "formation_energy_eV_per_atom": -0.665, "structure_is_from": "OQMD"}], "energy_above_that_mixture_meV_per_atom": 0}, "notes_on_the_results": {"notes": ["The relaxed crystal is itself among the listed phases, one from Alexandria.", "No lower state came from starting with parallel or opposed spins."]}, "run_times": {"relaxation_and_ground_state": ["The learned potential PET-MAD, first guess at the structure, which DFT may not use (10 atoms): 13 s on 4 vCPUs (AMD EPYC).", "Our DFT code, r²SCAN single point, 3 runs (10 atoms): from 11 s (48 k-points, spin-polarised) to 15 s (192 k-points, light settings) on 4 vCPUs (AMD EPYC), summing to 41 s.", "Our DFT code, r²SCAN single point, 9 runs: from 8 s (10 atoms, 180 k-points, spin-polarised, light settings) to 28 s (20 atoms, 90 k-points, spin-polarised, light settings) on 16 vCPUs (AMD EPYC), summing to 2.4 min.", "Our DFT code, r²SCAN relaxation (10 atoms, 240 k-points, 5 steps): 18 s on 16 vCPUs (AMD EPYC).", "Our DFT code, r²SCAN single point with band energies (10 atoms, 300 k-points, bands at 347 k-points): 19 s on 16 vCPUs (AMD EPYC).", "Our DFT code, r²SCAN single point with density of states (10 atoms, 144 k-points, 1,152-point k-mesh for the density of states): 17 s on 16 vCPUs (AMD EPYC).", "Our DFT code, r²SCAN+SOC single point with density of states (10 atoms, 144 k-points, 1,152-point k-mesh for the density of states): 55 s on 16 vCPUs (AMD EPYC).", "Together these used 71 vCPU-minutes."]}}